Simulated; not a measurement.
{"formula": "CuGaSe2", "space_group": "I-42d", "property": "core-level binding energy in X-ray photoemission", "of": {"line": "Ga 2p3/2"}, "method": {"name": "HSE06 without the valence electrons' spin–orbit coupling, with a core electron taken out of one atom in a supercell of 64 atoms, and the valence electrons relaxed (ΔSCF)", "program": "dft", "known_error": "In our tests without moments, this calculation in HSE06 put 15 measured lines of elements past Ti too low by 0.4 to 2.8 eV, so only differences between one element's crystals should be set against measurements."}, "notes": ["The hole leaves the supercell charged. The DFT code adds 0.19 eV for its periodic images, with the electrons' permittivity of 9.5 to 9.6 that it gives in r²SCAN.", "Counted from the valence band's top, an energy tells as much of that top as of the atom's charge, and a spectrum that is counted from the Fermi level would lie higher.", "The energies are the calculation's own, with no measured line to set their scale. In the supercell, the DFT code's search for a lower state of the electrons was off. Satellites, vibrations and surfaces are left out.", "The remaining notes are on the crystal's structure and ground state.", "r²SCAN puts Cu's and Ag's filled d levels too high, so such a compound's gap is typically 0.6 to 1.1 eV too narrow, and can close."], "values": {"binding_energy_from_the_valence_band_top_eV": 1114.3, "counted_from": "the valence band's top"}, "structure": {"cell": {"a": 5.608, "c": 11.099}, "sites": [["Cu", "4a", 0, 0, 0], ["Ga", "4b", 0, 0, 0.5], ["Se", "8d", 0.2464, 0.25, 0.125]], "relaxed_in": "r²SCAN", "starting_structure": "a measured one from the Crystallography Open Database"}, "ground_state": {"method": "r²SCAN", "program": "dft", "energy_above_hull_meV_per_atom": 0, "magnetic_order": "none"}, "notes_on_the_results": {"notes": ["The same calculation in plain r²SCAN gives 1120.16 eV. Part of that difference is the core's own, and alike in all of the element's crystals."]}, "run_times": {"this_property": ["HSE06 single point (8 atoms, 72 k-points): 24 s on 16 vCPUs (AMD EPYC).", "r²SCAN DFPT permittivity and Born charges with their ground state (8 atoms, 200 k-points, further k-points of its own for the field's response): 32 s on 16 vCPUs (AMD EPYC).", "pydefect, image-charge correction: 2 s on 4 vCPUs (AMD EPYC).", "HSE06 ΔSCF core-level binding energy from a ground state and a spin-polarised core-hole run (64 atoms, 9 k-points): 80 min on 32 vCPUs (AMD EPYC).", "r²SCAN single point (8 atoms, 72 k-points): 7 s on 4 vCPUs (AMD EPYC).", "r²SCAN ΔSCF core-level binding energy from a ground state and a spin-polarised core-hole run (64 atoms, 9 k-points): 3.7 min on 16 vCPUs (AMD EPYC).", "Together these used 44 vCPU-hours."]}}